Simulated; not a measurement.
{"formula": "CaAu2SnSe4", "space_group": "I222", "property": "Seebeck coefficient against doping and temperature", "of": {"carriers": "electrons"}, "method": {"name": "Boltzmann equation at a constant relaxation time, on HSE06's bands with spin–orbit coupling, as our own script fitted them to its levels and r²SCAN's", "program": "The DFT code and BoltzTraP2 26.3.1", "known_error": "In our only tests with gaps over 1 eV in r²SCAN, on three oxides and TiCoSb, whose gaps reach 2.2 eV, it fell short of all 14 measured coefficients, typically by a third."}, "notes": ["BoltzTraP2 interpolated the bands from 163 k-points that symmetry leaves distinct, and misses further points near the edges by about 1 meV.", "Each mass is that of one parabolic band with as many electrons and the same conductivity or Seebeck coefficient.", "The values without an axis are for grains of all orientations side by side.", "While one sign of carrier conducts, the coefficient depends on how the relaxation time changes with energy, and not on its length. The second set of values has scattering in proportion to the density of states, which in doped crystals missed measurements by more, nearly always falling short, and sometimes had the wrong sign.", "Doping only moves the Fermi level in the static crystal's bands, which is crude at 10²¹ per cm³. Phonon drag and polarons are left out, and whether the crystal can be so doped or so heated isn't calculated.", "The remaining notes are on the crystal's structure and ground state.", "The gap in r²SCAN+rVV10 is typically 20 to 30% too narrow, by our tests."], "caution": "Some of these results are doubtful; see the notes after them.", "values": {"net_doping_per_cm3": [1e+18, 1e+19, 1e+20, 1e+21], "seebeck_coefficient_microvolt_per_K": {"300 K": [-403, -210, -71, -48], "600 K": [-503, -308, -145, -74], "900 K": [-587, -391, -214, -95]}, "seebeck_coefficient_with_scattering_by_density_of_states_microvolt_per_K": {"300 K": [-358, -169, -23, 65], "600 K": [-438, -242, -64, 53], "900 K": [-500, -303, -117, 28]}, "seebeck_coefficient_by_axis_microvolt_per_K": {"a": {"300 K": [-402, -210, -69, -52], "600 K": [-501, -307, -144, -75], "900 K": [-586, -390, -212, -94]}, "b": {"300 K": [-397, -205, -66, -31], "600 K": [-493, -298, -134, -55], "900 K": [-572, -376, -198, -77]}, "c": {"300 K": [-427, -233, -87, -66], "600 K": [-536, -340, -174, -99], "900 K": [-626, -430, -249, -122]}}, "conductivity_over_relaxation_time_1e18_per_ohm_m_s": {"300 K": [0.067, 0.66, 5.8, 28], "600 K": [0.059, 0.58, 5.0, 24], "900 K": [0.042, 0.42, 3.7, 19]}, "conductivity_over_relaxation_time_by_axis_1e18_per_ohm_m_s": {"a": {"300 K": [0.096, 0.95, 8.3, 39], "600 K": [0.084, 0.82, 7.1, 33], "900 K": [0.06, 0.59, 5.2, 27]}, "b": {"300 K": [0.083, 0.81, 6.6, 26], "600 K": [0.069, 0.67, 5.5, 22], "900 K": [0.047, 0.46, 3.9, 18]}, "c": {"300 K": [0.022, 0.23, 2.7, 18], "600 K": [0.024, 0.24, 2.4, 16], "900 K": [0.02, 0.2, 1.9, 13]}}, "undoped_seebeck_coefficient_microvolt_per_K": {"900 K": -82}, "undoped_seebeck_coefficient_with_scattering_by_density_of_states_microvolt_per_K": {"900 K": -314}, "undoped_seebeck_coefficient_by_axis_microvolt_per_K": {"a": {"900 K": -684}, "b": {"900 K": 42}, "c": {"900 K": 432}}, "undoped_conductivity_over_relaxation_time_1e18_per_ohm_m_s": {"900 K": 8.6e-05}, "undoped_conductivity_over_relaxation_time_by_axis_1e18_per_ohm_m_s": {"a": {"900 K": 8.3e-05}, "b": {"900 K": 0.00011}, "c": {"900 K": 7.1e-05}}, "undoped_carriers_of_each_sign_per_cm3": {"900 K": 1100000000000000.0}, "fermi_level_above_the_conduction_band_bottom_eV": {"300 K": [-0.06, 0.01, 0.14, 0.36], "600 K": [-0.18, -0.05, 0.11, 0.33], "900 K": [-0.33, -0.15, 0.04, 0.28]}, "conductivity_mass_in_electron_masses": {"300 K": [0.42, 0.43, 0.48, 1.0], "600 K": [0.48, 0.49, 0.56, 1.2], "900 K": [0.67, 0.67, 0.77, 1.5]}, "seebeck_mass_in_electron_masses": {"300 K": [0.49, 0.49, 0.52, 1.6], "600 K": [0.54, 0.54, 0.63, 1.3], "900 K": [0.69, 0.7, 0.78, 1.1]}, "highest_power_factor_over_relaxation_time_1e10_W_per_m_K2_s": {"300 K": 6.5, "600 K": 13, "900 K": 20}, "doping_at_that_power_factor_per_cm3": {"300 K": 1e+21, "600 K": 7e+20, "900 K": 4e+20}, "seebeck_coefficient_at_that_power_factor_microvolt_per_K": {"300 K": -48, "600 K": -82, "900 K": -135}, "with_a_coefficient_of_at_least_100_microvolt_per_K": {"highest_power_factor_over_relaxation_time_1e10_W_per_m_K2_s": {"300 K": 3.3, "600 K": 12}, "doping_at_that_power_factor_per_cm3": {"300 K": 3e+19, "600 K": 3e+20}, "seebeck_coefficient_at_that_power_factor_microvolt_per_K": {"300 K": -142, "600 K": -100}}, "gap_of_these_bands_eV": 1.75}, "structure": {"cell": {"a": 6.697, "b": 7.294, "c": 8.876}, "sites": [["Ca", "2a", 0, 0, 0], ["Au", "4h", 0.5, 0.2853, 0], ["Sn", "2d", 0, 0.5, 0], ["Se", "8k", 0.2111, 0.288, 0.8337]], "relaxed_in": "r²SCAN+rVV10", "starting_structure": "a calculated one from the Alexandria database"}, "ground_state": {"method": "r²SCAN+rVV10", "program": "dft", "energy_above_hull_meV_per_atom": 93, "magnetic_order": "none"}, "notes_on_the_results": {"notes": ["The bands are r²SCAN's, corrected by a fit to HSE06's own levels at 36 k-points. Near the edges the fit misses a point that is left out of it by about 3 meV, on average.", "The bands have a gap of 1.75 eV, against a gap of 1.32 eV in r²SCAN with spin–orbit coupling.", "Within 0.3 eV of their bottom, the conduction bands have minima at Γ (one valley) and at the zone-boundary point k = (0, 0, 1) (one valley, 0.18 eV higher). Here k is in the reciprocal axes of the conventional cell. Valleys with a barrier of under 15 meV between them count as one.", "The undoped values hang on the gap, and the coefficient above all on the assumption that electrons and holes have the same relaxation time. At 900 K they hold only for a perfect crystal, since a real one's defects can outnumber so few carriers. At 900 K the coefficient can be tens of μV/K off, since the sums count no state over 18 kT from the Fermi level. At 300 and 600 K the gap is too wide for the sums to give them.", "The highest power factor is sought among the dopings of 10¹⁷ to 10²¹ per cm³ that give the coefficient the carriers' own sign, and leave the Fermi level within 0.5 eV of the gap. At 300 K it is still rising at one of those limits. At 300 and 600 K its coefficient is under 100 μV/K in size, so the carriers' own conduction of heat would leave a poor thermoelectric."]}, "run_times": {"this_property": ["r²SCAN single point, 2 runs (8 atoms): 9 s (48 k-points) and 18 s (192 k-points) on 4 vCPUs (AMD EPYC).", "r²SCAN single point with band energies, 2 runs (8 atoms, 48 k-points): 10 s (bands at 8 k-points) and 22 s (bands at 70 k-points) on 4 vCPUs (AMD EPYC).", "r²SCAN+SOC single point with band energies, 3 runs (8 atoms, 48 k-points): from 42 s (bands at 38 k-points) to 50 s (bands at 81 k-points) on 16 vCPUs (Intel Xeon), summing to 2.2 min.", "r²SCAN+SOC single point with band energies (8 atoms, 48 k-points, bands at 6 k-points): 60 s on 4 vCPUs (Intel Xeon).", "Gaussian-process model of a hybrid's correction to the bands, 3 runs: 1 s each on 4 vCPUs (AMD EPYC), summing to 3 s.", "HSE06+SOC single point with band energies, 2 runs (8 atoms, 16 k-points, light settings): 3.4 min (bands at 12 k-points) and 4.5 min (bands at 18 k-points) on 16 vCPUs (Intel Xeon).", "BoltzTraP2, band interpolation and Boltzmann transport (8 atoms, 10 bands, 163 irreducible k-points): 5 s on 4 vCPUs (AMD EPYC).", "BoltzTraP2, band interpolation and search for valleys (8 atoms, 10 bands, 163 irreducible k-points): 3 s on 4 vCPUs (AMD EPYC).", "Together these used 2.8 vCPU-hours."]}}